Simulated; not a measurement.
{"formula": "Li2O2", "space_group": "P6_3/mmc", "property": "point defect", "of": {"defect": "S on O's site"}, "method": {"name": "r²SCAN supercell at one k-point, searched from several starting structures in PBEsol, corrected for its size, and set against HSE06's band edges", "program": "VASP 6.6.1, with our DFT code for the band edges and the permittivity, and pydefect 0.10.1 for the correction", "known_error": "This sort of defect wasn't checked systematically, but donors' levels deeper than 0.1 eV were 0.4 eV from measured ones on average, and anion vacancies' 0.6 eV; formation energies were 0.5 eV off for Schottky and Frenkel pairs, nearly all in halides, and a like calculation of neutral oxygen vacancies was 0.8 eV off."}, "notes": ["Charges from +2 to −2 were calculated, in a supercell of 96 atoms whose images lie 9.8 Å apart. There, at one k-point, VASP relaxed 18 defect structures with PBEsol, and then, with r²SCAN, the best at each charge that the defect held. A relaxation stops, often at its first step in the second functional, once it is predicted to gain under 4 meV more in the first or 8 meV in the second, and that gain is counted. One that runs out of steps may have up to 50 meV left. The size correction (after Kumagai and Oba) uses a static permittivity of 7.2 to 11.5 by axis.", "The remaining notes are on the crystal's structure and ground state.", "The gap in r²SCAN is typically 20 to 30% too narrow, by our tests."], "caution": "Some of these results are doubtful; see the notes after them.", "structure": {"cell": {"a": 3.112, "c": 7.595}, "sites": [["Li", "2a", 0, 0, 0], ["Li", "2c", "1/3", "2/3", 0.25], ["O", "4f", "1/3", "2/3", 0.6494]], "relaxed_in": "r²SCAN", "starting_structure": "a calculated one from the Materials Project"}, "values": {"host_band_gap_eV": 4.44, "stable_charges": [2, 1, 0], "further_charges_may_be_stable": true, "transition_levels": [{"charges": "+2/+1", "above_valence_band_eV": 0.2, "below_conduction_band_eV": 4.24}, {"charges": "+1/0", "above_valence_band_eV": 1.27, "below_conduction_band_eV": 3.17}], "formation_energy_with_fermi_level_at_valence_band_top_eV": {"+2": 7.55, "+1": 7.75, "0": 9.02}, "formation_energy_with_fermi_level_in_mid_gap_eV": null, "growth_for_these_energies": {"chemical_potentials_from_elements_at_0_K_eV": {"S": -7.86, "O": -0.16}, "in_equilibrium_with": ["solid Li₂O from the Materials Project", "solid Li₂SO₄ from the Materials Project"]}, "unpaired_electrons": {"+2": 0, "+1": 1, "0": 0}}, "ground_state": {"method": "r²SCAN", "program": "our DFT code", "energy_above_hull_meV_per_atom": 0, "magnetic_order": "none"}, "notes_on_the_results": {"notes": ["Aligned by the mean electrostatic potential, HSE06's valence-band top lies 0.91 eV below r²SCAN's, and its conduction-band bottom 0.73 eV above r²SCAN's, whose gap is 2.80 eV with the supercell's settings. Unless it is said below, a deep level stays put while those edges move, so its depth changes by that edge's shift.", "At a charge of 0, it has 2 O at 1.58 to 1.61 Å, where O had 1 O at 1.53 Å, and one O atom has moved 1.5 Å towards the defect's site. At a charge of −1, with one unpaired electron and 90% of the atoms' spin on two O, it has 2 O at 1.60 Å, where O had 1 O at 1.53 Å, and lies 0.3 Å off the site, and one O atom has moved 1.6 Å towards the defect's site. At a charge of +1, with one unpaired electron and 75% of the atoms' spin on one S and two O, it has 2 O at 1.51 to 1.54 Å, where O had 1 O at 1.53 Å, and lies 0.3 Å off the site, and one O atom has moved 1.6 Å towards the defect's site. At a charge of +2, it has 2 O at 1.49 to 1.53 Å, where O had 1 O at 1.53 Å, and lies 0.5 Å off the site, and one O atom has moved 1.5 Å towards the defect's site. At a charge of −2, it has 2 O at 1.60 Å, where O had 1 O at 1.53 Å, and lies 0.3 Å off the site, and one O atom has moved 1.6 Å towards the defect's site.", "By these energies the crystal can't form from O₂ at 1000 K and 1 bar (−1.10 eV for O), so the growth that needs the least of that gas is taken, whether or not it is the best.", "The following capture's numbers are only for information, and aren't settled, since the energy of one of its two charges isn't. At a charge of 0 the defect can capture an electron from the conduction-band bottom, which frees 2.35 eV. Its luminescence isn't settled, since with the atoms held the charge of −1 didn't stay on the defect, so these numbers are only for information. The atoms then move, by 2.7 amu^½ Å in mass-weighted distance, and give 2.12 eV to phonons, so the emission peaks at 0.23 eV. Of that relaxation, 0.24 eV is the correction for the cell's size, mostly for the ions' polarisation beyond it. The motion and its forces are only those within the cell. By the forces that set off that motion, the phonons' mean energy is 32 meV, and so the Huang–Rhys factor is 67. That makes the band 0.61 eV wide at half its height in the cold, and 0.83 eV at 300 K. The two states' parabolas cross 0.01 eV up, which is the classical barrier to capture without light. Any error in HSE06's gap passes into these energies.", "So near the valence-band top, and at so high a charge, (+2/+1) may not lie in the gap at all, given the error of the correction for the cell's size.", "At a charge of −1, but for the move of the conduction-band bottom to HSE06's, electrons are bound hardly more deeply than in the perfect crystal, if at all, and may lie on the host. So that charge isn't counted. Whether a charge more negative than 0 is stable isn't known, since that turns on an energy that this method can't give.", "These numbers aren't settled, and are only for information. With the Fermi level at the valence-band top, the formation energy came out at 11.10 eV at a charge of −1 and 14.77 eV at −2. Counted from the valence-band top, the runs put the level (0/−1) at 2.09 eV and the level (−1/−2) at 3.66 eV. In mid-gap the formation energy came out at 8.88 eV.", "The level (+2/+1) lies inside r²SCAN's own valence band, and would leave the gap if it moved with that edge to HSE06's. By this method, the last hole at a charge of +2 is bound hardly more deeply, if at all, than one that traps itself in the perfect crystal, which gains 0.83 eV with its self-interaction avoided. So it may belong or pass to the host, and that charge may not be stable. An electron that might trap itself beside it wasn't sought. Only the nearest neighbours are listed, so longer bonds may be left out. HSE06 often makes so wide a gap too narrow, by a few tenths of an eV or, in the widest, by over 2 eV, so levels may lie further from one edge or both than is given, and one just inside the true gap may be missed. The edges' error also passes into the formation energies of charged states, and of those with a shallow or localised carrier."]}, "run_times": {"this_property": ["Our DFT code, r²SCAN single point (8 atoms, 192 k-points): 2 s on 4 vCPUs (AMD EPYC).", "Our DFT code, HSE06 single point with band energies (8 atoms, 192 k-points, bands at 1 k-point): 17 s on 16 vCPUs (AMD EPYC).", "Our DFT code, r²SCAN single point with band energies (8 atoms, 324 k-points, bands at 4 k-points): 4 s on 4 vCPUs (AMD EPYC).", "Our DFT code, r²SCAN DFPT Γ-point phonons, permittivity and Born charges with their ground state (8 atoms, 324 k-points, 400-point k-mesh for the field's response in a reduced basis): 61 s on 16 vCPUs (Intel Xeon).", "pydefect, finite-size charge corrections, 22 runs: 2 to 3 s each on 4 vCPUs (AMD EPYC), summing to 58 s.", "Its runs, timed or not, include those on the perfect crystal, and any on an element, but not those behind its hull of competing phases."]}}